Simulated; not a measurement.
{"formula": "Ce3ReN6", "space_group": "Cmc2_1", "property": "relaxed structure and formation energy", "method": {"name": "r²SCAN", "program": "dft", "known_error": "On compounds other than oxides and halides in our tests, it missed measured formation enthalpies by 0.06 eV per atom and volumes by 1.6% on average. Its competing phases and elements may have used any of our builds. Put on one zero, their energies agreed within 0.13 meV per atom in nine of ten, but about one magnetic run in fifty ended in another state."}, "notes": ["A learned potential took the relaxation's first steps, and DFT finished it. No distortion of lower symmetry was looked for, except any that an order of spins or orbitals brings, so the crystal may be unstable against one.", "The values with spin–orbit coupling rest on a further run, with no atom moved and the spins started along c. All the others leave it out.", "The hull is built from a list of measured and predicted phases of these elements, in the same method. Most of those were relaxed by a learned potential and then loosely by DFT, which in a few left the potential's cell as it was.", "In our tests the cohesive energies of 22 transition metals missed by 0.4 eV per atom on average, and a compound carries its elements' errors in proportion.", "A label such as Ce1 counts that element's sites, in the structure's order.", "The formation energy is relative to fcc Ce, hcp Re and N₂ molecules.", "Our list of phases has no other structure of this formula, so none was compared.", "r²SCAN leaves the 4f electron of trivalent Ce at the Fermi level, which can make an insulator a metal. A partly filled 4f shell has several states in r²SCAN, and a calculation can end in one that is up to 0.1 eV per atom above the lowest.", "r²SCAN can give a metal moments that are too large, or that the real one lacks, and can choose the wrong order.", "The moment on Ce is the spin alone, without the orbital moment, which opposes the spin and is usually larger."], "caution": "Some of these results are doubtful; see the notes after them.", "values": {"formation_energy_eV_per_atom": -1.327, "energy_above_hull_meV_per_atom": 0, "cohesive_energy_eV_per_atom": 6.15, "band_gap_eV": 0.0, "states_at_fermi_level_per_eV_per_atom": 0.65, "unenhanced_sommerfeld_coefficient_mJ_per_K2_per_mol_of_atoms": 1.52, "density_g_per_cm3": 7.46, "volume_Å3_per_atom": 15.38, "magnetic_order": "ferromagnetic", "kind_of_order_is_decided_in_this_method": false, "net_moment_μB_per_formula_unit": 1.0, "formation_energy_with_spin_orbit_eV_per_atom": -1.324, "band_gap_with_spin_orbit_eV": 0.0, "states_at_fermi_level_with_spin_orbit_per_eV_per_atom": 0.87, "dimensions_of_bonding": 3, "is_polar": true, "nearest_neighbours_Å": {"Re–N": 1.81, "Ce–N": 2.25}, "neighbours": {"Ce1": "7 N (4 at 2.32 to 2.34 and 3 at 2.64 to 2.69 Å), 1 Re at 3.42 Å and 6 Ce (4 at 3.64 and 2 at 3.85 Å)", "Ce2": "7 N at 2.25 to 2.75 Å, 3 Re (1 at 3.33, 1 at 3.67 and 1 at 3.78 Å) and 5 Ce at 3.64 to 3.85 Å", "Re": "4 N (3 at 1.81 and 1 at 1.83 Å) and 3 Ce (2 at 3.33 and 1 at 3.42 Å) [ReN₄ tetrahedron, angles 102 to 115°]", "N1 and N3": "1 Re at 1.81 to 1.83 Å and 3 Ce at 2.42 to 2.69 Å", "N2": "1 Re at 1.81 Å and 4 Ce (2 at 2.74 and 2 at 2.75 Å)", "N4": "4 Ce at 2.25 to 2.34 Å"}, "lowest_mixture_of_other_formulas": [{"formula": "CeReN3", "space_group": "Pnma", "share_of_atoms": 0.5, "formation_energy_eV_per_atom": -0.945, "structure_is_by_analogy": true}, {"formula": "Ce3N4", "space_group": "R-3m", "share_of_atoms": 0.467, "formation_energy_eV_per_atom": -1.582, "structure_is_by_analogy": true}, {"formula": "N2", "space_group": "Pa-3", "share_of_atoms": 0.033, "formation_energy_eV_per_atom": -0.016, "structure_is_from": "the Materials Project"}], "energy_above_that_mixture_meV_per_atom": -115}, "structure": {"cell": {"a": 9.259, "b": 11.812, "c": 5.625}, "sites": [["Ce", "4a", 0, 0.0981, 0], ["Ce", "8b", 0.2011, 0.3985, 0.0232], ["Re", "4a", 0, 0.304, 0.5731], ["N", "4a", 0, 0.2877, 0.2503], ["N", "4a", 0, 0.4486, 0.6796], ["N", "8b", 0.1522, 0.241, 0.7245], ["N", "8b", 0.1561, 0.0079, 0.2657]], "relaxed_in": "r²SCAN", "before_relaxation": {"source": "a calculated one from the Alexandria database", "space_group": "Cmc2_1", "cell": {"a": 9.283, "b": 11.832, "c": 5.631}, "sites": [["Ce", "4a", 0, 0.0997, 0], ["Ce", "8b", 0.2011, 0.3987, 0.0244], ["Re", "4a", 0, 0.3046, 0.5743], ["N", "4a", 0, 0.2902, 0.247], ["N", "4a", 0, 0.4499, 0.6878], ["N", "8b", 0.1535, 0.2403, 0.727], ["N", "8b", 0.1586, 0.0079, 0.2678]]}}, "notes_on_the_results": {"notes": ["The states at the Fermi level are averaged over about 0.1 eV. Its bands overlap so little that this average may be what gives it most of them, so they and the Sommerfeld coefficient are only rough.", "Through its 7 N, Ce1 shares edges with 8 Ce and 1 Re, and corners with 2 Ce and 1 Re. Through its 7 N, Ce2 shares a face with 1 Ce, edges with 5 Ce and 1 Re, and corners with 5 Ce and 3 Re. Through its 4 N, Re shares edges with 3 Ce, and corners with 7 Ce.", "The relaxed crystal is itself among the listed phases, one from Alexandria.", "The magnetic order is undecided, since the lowest states are too close to rank with confidence.", "Any gap is under 0.05 eV, as the valence and conduction bands touch or nearly do.", "Spin–orbit coupling's change in the states at the Fermi level is so large that it may come from a sharp peak in the density of states, and is then unreliable."]}, "run_times": {"relaxation_and_ground_state": ["The learned potential PET-MAD, first guess at the structure, which DFT may not use (20 atoms): 9 s on 4 vCPUs (Intel Xeon).", "r²SCAN single point, 2 runs (20 atoms): 26 s (120 k-points, light settings) and 52 s (36 k-points, spin-polarised) on 4 vCPUs (Intel Xeon).", "r²SCAN single point, 17 runs (spin-polarised): from 14 s (20 atoms, 128 k-points, light settings) to 2.1 min (20 atoms, 288 k-points) on 16 vCPUs, summing to 12 min.", "r²SCAN relaxation (20 atoms, 120 k-points, spin-polarised, 7 steps): 36 s on 16 vCPUs (AMD EPYC).", "r²SCAN single point with band energies, 2 runs (20 atoms, 288 k-points, spin-polarised): 46 s (bands at 20 k-points) and 79 s (bands at 150 k-points) on 16 vCPUs (AMD EPYC).", "r²SCAN single point with density of states (20 atoms, 75 k-points, 600-point k-mesh for the density of states, spin-polarised): 36 s on 16 vCPUs (AMD EPYC).", "r²SCAN+SOC single point with density of states (20 atoms, 75 k-points, 600-point k-mesh for the density of states): 98 s on 16 vCPUs (AMD EPYC).", "Together these used 4.6 vCPU-hours."]}}